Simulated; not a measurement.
{"formula": "Mg2Pd5Sb", "space_group": "Pbam", "property": "optical response and colour of a metal", "method": {"name": "r²SCAN", "program": "dft", "known_error": "In our tests on 21 metals, its reflectance near 633 nm missed the measured one by 4 percentage points in the median, but by 19 to 28 in copper, TiN and AuAl₂, and in an earlier test by 38 in VN."}, "notes": ["The spectrum is that of independent particles, without local fields or spin–orbit coupling. The free electrons' damping isn't calculated, but taken as 0.1 eV. The transitions between bands are smeared by 0.1 eV, and their lifetimes, which would smooth peaks and dips, are left out.", "A reflectance is a flat surface's at normal incidence, and the colour is that of its mirror reflection in daylight. They and ε are means over polarisations. The film is free-standing and has that mean ε, and the sunlight is AM1.5G. The sphere is far smaller than the wavelength, and a value for a range is a mean over photon energy.", "The lowest plasmon is taken as the first energy at which ε₁ rises through zero with an ε₂ under 2, or under 5 if that zero is sharp."], "structure": {"cell": {"a": 5.555, "b": 10.901, "c": 4.213}, "sites": [["Mg", "4g", 0.1757, 0.1433, 0], ["Pd", "2b", 0, 0, 0.5], ["Pd", "4g", 0.1982, 0.3891, 0], ["Pd", "4h", 0.0694, 0.7442, 0.5], ["Sb", "2d", 0, 0.5, 0.5]], "relaxed_in": "r²SCAN", "starting_structure": "a calculated one from the Alexandria database"}, "values": {"unscreened_plasma_energy_of_free_electrons_eV": 3.63, "least_unscreened_plasma_energy_over_polarisations_eV": 3.26, "polarisation_of_plasmon_and_onset": "along c", "lowest_plasmon_eV": null, "interband_onset_eV": null, "reflectance_percent": {"450 nm": 55, "550 nm": 61, "633 nm": 62, "650 nm": 62}, "permittivity_at_633_nm": {"ε1": -7.6, "ε2": 20}, "interband_ε2": {"0.5 eV": 73, "0.75 eV": 63, "1 eV": 37, "1.25 eV": 29, "1.5 eV": 28, "2 eV": 19, "3 eV": 8.8, "5 eV": 5.7}, "plasmonic_quality_−ε1/ε2_at_633_nm": 0.38, "colour_CIELAB": {"L*": 82, "a*": -2, "b*": 4, "C*": 5}, "sunlight_absorbed_by_an_opaque_piece_percent": 37, "daylight_through_a_10_nm_film_percent": 24, "width_of_hyperbolic_range_eV": 0.0, "absorption_of_a_small_sphere_in_water_um2_per_um3": {"400 to 700 nm": 20, "700 to 1350 nm": 4.9}, "mean_interband_ε2_from_800_to_2500_nm": 44}, "ground_state": {"method": "r²SCAN", "program": "dft", "energy_above_hull_meV_per_atom": 0, "magnetic_order": "none"}, "notes_on_the_results": {"notes": ["The free electrons' plasma energy is 3.63 eV (3.7 along a, 3.3 along b and 3.9 along c). The plasmon is given for light polarised along c, where the crystal conducts best. That polarisation's ε₁ first rises through zero at 7.32 eV, but with an ε₂ of 3.4 that is too damped to count as a plasmon. With such a loss a zero counts only if its width is under a fifth of its energy, and this one's width is 6.81 eV. That polarisation has no plasmon up to 24 eV.", "For light polarised along c, the ε₂ of the transitions between bands is already over 1 at 0.3 eV, the lowest energy that is looked at, so no onset is given.", "At 633 nm, depending on the polarisation, it reflects 62% along a, 65% along b and 58% along c, a contrast of 7 points.", "The absorption of a small sphere of it in water has no strong, clear peak between 0.5 and 5 eV, but rises to 76 μm² per μm³ by 5 eV. The sphere's plasmon needs ε₁ near −3.5 and a small ε₂.", "From 7.33 eV to 8 eV, the highest that is looked at, ε₁ is negative for one polarisation and positive for another, and that is the widest of several such stretches. But to count as hyperbolic it has to be larger in size than ε₂ in both, and no such range is 0.05 eV wide. Within that stretch it comes nearest at 7.66 eV, where ε is −0.38 + 3.3i along a, −0.23 + 3.4i along b and 0.37 + 3.3i along c."]}, "run_times": {"this_property": ["r²SCAN single point with independent-particle optics (16 atoms, 240 k-points, 120-point k-mesh for the optics, 254 bands, k·p interpolation between the k-points): 4.8 min on 4 vCPUs (Intel Xeon)."]}}